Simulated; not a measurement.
{"formula": "TiW7", "space_group": "Im-3m", "property": "core-level shift in X-ray photoemission", "of": {"line": "W 4f", "reference": "tungsten, in space group 229"}, "method": {"name": "r²SCAN without spin–orbit coupling, with a core electron lifted to the Fermi level on one atom in a supercell of 32 atoms, and the valence electrons relaxed (ΔSCF). Our own script subtracts the reference crystal's result", "program": "VASP 6.6.1", "known_error": "In our tests on 43 lines of metals it missed the measured shifts by 0.3 eV on average, and Pd's and Pt's in intermetallics were about 0.6 too high."}, "notes": ["The sites of W are numbered as the structure lists them, and a value without a site is the mean over its atoms.", "A positive shift is a higher binding energy than the reference's. The initial-state part is from the level's depth in the ground state, and the screening part is positive where the hole is screened less well than in the reference. Satellites, vibrations and surfaces are left out.", "The level's depth is from the crystal's own cell, and the screening part from two runs of the supercell with the same settings, with the hole and without. There the hole's atom is a species of its own, and the others may have softer PAW files.", "The reference was calculated at its measured structure."], "structure": {"cell": {"a": 6.325}, "sites": [["Ti", "2a", 0, 0, 0], ["W", "6b", 0, 0.5, 0.5], ["W", "8c", 0.25, 0.25, 0.25]], "relaxed_in": "r²SCAN", "starting_structure": "an ordered model of a disordered alloy, made by putting other elements into a structure from the Materials Project or the Crystallography Open Database and relaxing it with the learned potential PET-OMat"}, "values": {"binding_energy_from_the_fermi_level_eV": 30.83, "binding_energy_shift_eV": -0.57, "initial_state_part_eV": -0.54, "screening_part_eV": -0.03, "binding_energy_from_the_fermi_level_by_site_eV": {"W1": 30.93, "W2": 30.75}, "binding_energy_shift_by_site_eV": {"W1": -0.47, "W2": -0.65}, "initial_state_part_by_site_eV": {"W1": -0.48, "W2": -0.59}, "screening_part_by_site_eV": {"W1": 0.0, "W2": -0.06}, "counted_from": "the Fermi level", "reference_counted_from": "the Fermi level"}, "ground_state": {"method": "r²SCAN", "program": "our DFT code", "energy_above_hull_meV_per_atom": 7, "magnetic_order": "none"}, "notes_on_the_results": {"notes": ["The remaining notes are on the crystal's structure and ground state.", "The crystal lies 7 meV per atom above another structure of this formula, one from OQMD in space group P4/mmm."]}, "run_times": {"this_property": ["VASP, r²SCAN ground state with its core levels, 2 runs: 26 s (1 atom, 24×24×24 k-mesh) and 37 s (8 atoms, 9×9×9 k-mesh) on 16 vCPUs.", "VASP, r²SCAN ΔSCF core-level binding energy from a ground state and a core-hole run, 3 runs (4×4×4 k-mesh): from 5.2 min (27 atoms) to 17 min (32 atoms) on 16 vCPUs, summing to 33 min.", "Together these used 9.1 vCPU-hours.", "Its runs, timed or not, include those on its reference."]}}